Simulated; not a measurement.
{"formula": "Fe4Ge", "space_group": "P-1", "property": "electric field gradients and quadrupole couplings", "method": {"name": "r²SCAN", "program": "dft", "known_error": "In our tests on 74 crystals, none a known magnet or with a U, 83 quadrupole couplings lay typically 10% from the measured ones, but small ones can be far off, and in four salts with nearly degenerate d orbitals Fe's Mössbauer splittings were mostly 1.6 to 3 times too large."}, "notes": ["The gradients are for atoms at rest. Vzz is the tensor's principal value of largest size. A coupling is the size of eQVzz/h, for the isotope's tabulated quadrupole moment Q (Stone, IAEA, INDC(NDS)-0833, 2021). A site's number counts its element's sites in the structure's order.", "The gradients are those of the magnetic state, whose order, uneven filling of the orbitals or slight distortion can give a site a gradient or an asymmetry that the structure's symmetry forbids. Where it makes a site's atoms differ, the largest is given. An NQR line leaves out the hyperfine field of that order, which would split it.", "The remaining notes are on the crystal's structure and ground state.", "r²SCAN puts the magnetic metals Cr, Fe and Co too low in energy beside many of their compounds, so one that has been made can seem unstable, most of all where that element is among its competing phases.", "r²SCAN can give a metal moments that are too large, or that the real one lacks, and can choose the wrong order."], "caution": "Some of these results are doubtful; see the notes after them.", "values": {"sites": {"Fe1": {"Vzz_1e21_V_per_m2": -3.25, "asymmetry": 0.67}, "Fe2": {"Vzz_1e21_V_per_m2": 3.01, "asymmetry": 0.43}, "Fe3": {"Vzz_1e21_V_per_m2": -5.44, "asymmetry": 0.84}, "Fe4": {"Vzz_1e21_V_per_m2": 2.85, "asymmetry": 0.77}, "Ge": {"Vzz_1e21_V_per_m2": 1.77, "asymmetry": 0.61, "Vzz_axis": "towards a neighbouring Fe", "isotope": "73Ge", "quadrupole_coupling_size_MHz": 8.37, "highest_NQR_line_MHz": 1.35}}}, "structure": {"cell": {"a": 4.774, "b": 4.732, "c": 6.318, "alpha": 71.31, "beta": 77.89, "gamma": 64.09}, "sites": [["Fe", "2i", 0.0577, 0.232, 0.3944], ["Fe", "2i", 0.2541, 0.2537, 0.999], ["Fe", "2i", 0.3451, 0.7577, 0.8009], ["Fe", "2i", 0.4319, 0.2592, 0.594], ["Ge", "2i", 0.1601, 0.7343, 0.2145]], "relaxed_in": "r²SCAN", "starting_structure": "a guess, made by putting other elements into another crystal's structure, and relaxing or resizing it with learned potentials"}, "ground_state": {"method": "r²SCAN", "program": "dft", "energy_above_hull_meV_per_atom": 5, "magnetic_order": "ferromagnetic"}, "notes_on_the_results": {"notes": ["By Löwdin's projections, Ge's p orbital along the axis of Vzz holds 1.10 electrons, and the two across it 1.17 each on average. These counts move charge from anions to cations, so they compare only between sites with like neighbours, and to about 0.03 electron. In our tests an imbalance of under 0.2 electron followed the gradient poorly.", "At Fe1, Fe2, Fe3 and Fe4, a coarser mesh of k-points may change the gradient by up to a quarter, or by 0.04 × 10²¹ V/m² where it is small.", "Where the asymmetry is near 1, Vzz's sign and axis say little."]}, "run_times": {"this_property": ["r²SCAN single point with electric field gradients, 2 runs (10 atoms, spin-polarised): 4.2 min (1,638 k-points) and 27 min (3,468 k-points) on 16 vCPUs (AMD EPYC).", "r²SCAN single point (10 atoms, 770 k-points, spin-polarised): 2.5 min on 16 vCPUs (AMD EPYC).", "Together these used 8.9 vCPU-hours."]}}